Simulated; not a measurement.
{"formula": "Mg5Pd3Ag", "space_group": "P6_3/mcm", "property": "Bader charges", "method": {"name": "r²SCAN, with Bader's analysis of the density", "program": "our DFT code", "known_error": "In our tests on over 100 crystals, our DFT code's and VASP's mean charges of an element differed by 0.01 e in the median, and by about 0.3 e at most, in perchlorates, where our DFT code's match a calculation with all the electrons."}, "notes": ["A Bader charge is not an oxidation state: in a salt it's usually smaller, and in an alloy it also counts how the atoms share the space.", "Our own script averages the atoms' charges, and gives any maximum of the density on a bond between two like atoms of a non-metal or metalloid to those atoms.", "Electrons between the atoms, as in an electride, count as an atom's unless the density has a maximum there."], "values": {"mean_charges_e": {"Mg": 1.54, "Pd": -2.28, "Ag": -0.84}, "mean_basin_volumes_Å3": {"Mg": 6.1, "Pd": 33.3, "Ag": 23.1}}, "structure": {"cell": {"a": 7.962, "c": 5.599}, "sites": [["Mg", "4d", "1/3", "2/3", 0], ["Mg", "6g", 0.3022, 0, 0.25], ["Pd", "6g", 0.6326, 0, 0.25], ["Ag", "2b", 0, 0, 0]], "relaxed_in": "r²SCAN", "starting_structure": "a calculated one from the Alexandria database"}, "ground_state": {"method": "r²SCAN", "program": "our DFT code", "energy_above_hull_meV_per_atom": 63, "magnetic_order": "none"}, "run_times": {"this_property": ["Our DFT code, r²SCAN single point with Bader charges (18 atoms, 441 k-points): 21 s on 16 vCPUs (Intel Xeon)."]}}